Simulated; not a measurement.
{"formula": "Cs2HgO2", "space_group": "I4/mmm", "property": "Seebeck coefficient against doping and temperature", "of": {"carriers": "electrons"}, "method": {"name": "Boltzmann equation at a constant relaxation time, on r²SCAN's bands with spin–orbit coupling and without rVV10", "program": "The DFT code and BoltzTraP2 26.3.1", "known_error": "In our only tests with gaps over 1 eV in r²SCAN, on three oxides and TiCoSb, whose gaps reach 2.2 eV, it fell short of all 14 measured coefficients, typically by a third."}, "notes": ["BoltzTraP2 interpolated the bands from 244 k-points that symmetry leaves distinct, and misses further points near the edges by about 1 meV.", "Each mass is that of one parabolic band with as many electrons and the same conductivity or Seebeck coefficient.", "The values without an axis are for grains of all orientations side by side.", "While one sign of carrier conducts, the coefficient depends on how the relaxation time changes with energy, and not on its length. The second set of values has scattering in proportion to the density of states, which in doped crystals missed measurements by more, nearly always falling short, and sometimes had the wrong sign.", "Doping only moves the Fermi level in the static crystal's bands, which is crude at 10²¹ per cm³. Phonon drag and polarons are left out, and whether the crystal can be so doped or so heated isn't calculated.", "The remaining notes are on the crystal's structure and ground state.", "The gap in r²SCAN+rVV10 is typically 20 to 30% too narrow, by our tests."], "caution": "Some of these results are doubtful; see the notes after them.", "values": {"net_doping_per_cm3": [1e+18, 1e+19, 1e+20, 1e+21], "seebeck_coefficient_microvolt_per_K": {"300 K": [-630, -432, -242, -101], "600 K": [-739, -541, -345, -166], "900 K": [-788, -589, -392, -200]}, "seebeck_coefficient_with_scattering_by_density_of_states_microvolt_per_K": {"300 K": [-559, -362, -173, -35], "600 K": [-665, -467, -272, -113], "900 K": [-743, -545, -349, -178]}, "seebeck_coefficient_by_axis_microvolt_per_K": {"a": {"300 K": [-634, -437, -247, -105], "600 K": [-741, -543, -347, -165], "900 K": [-786, -588, -390, -197]}, "c": {"300 K": [-626, -428, -238, -98], "600 K": [-736, -538, -343, -166], "900 K": [-789, -590, -393, -203]}}, "conductivity_over_relaxation_time_1e18_per_ohm_m_s": {"300 K": [0.029, 0.29, 2.8, 24], "600 K": [0.023, 0.23, 2.3, 21], "900 K": [0.02, 0.2, 2.0, 18]}, "conductivity_over_relaxation_time_by_axis_1e18_per_ohm_m_s": {"a": {"300 K": [0.022, 0.22, 2.1, 19], "600 K": [0.018, 0.18, 1.8, 16], "900 K": [0.016, 0.16, 1.6, 14]}, "c": {"300 K": [0.043, 0.42, 4.1, 34], "600 K": [0.034, 0.34, 3.3, 29], "900 K": [0.029, 0.29, 2.9, 26]}}, "fermi_level_above_the_conduction_band_bottom_eV": {"300 K": [-0.12, -0.06, 0.0, 0.1], "600 K": [-0.31, -0.19, -0.07, 0.07], "900 K": [-0.53, -0.35, -0.17, 0.03]}, "conductivity_mass_in_electron_masses": {"300 K": [0.98, 0.99, 1.0, 1.2], "600 K": [1.2, 1.2, 1.2, 1.4], "900 K": [1.4, 1.4, 1.4, 1.5]}, "seebeck_mass_in_electron_masses": {"300 K": [2.9, 2.9, 3.0, 3.7], "600 K": [3.3, 3.3, 3.4, 3.5], "900 K": [3.3, 3.3, 3.3, 3.2]}, "highest_power_factor_over_relaxation_time_1e10_W_per_m_K2_s": {"300 K": 24, "600 K": 57, "900 K": 74}, "doping_at_that_power_factor_per_cm3": {"300 K": 1e+21, "600 K": 1e+21, "900 K": 1e+21}, "seebeck_coefficient_at_that_power_factor_microvolt_per_K": {"300 K": -101, "600 K": -166, "900 K": -200}, "gap_of_these_bands_eV": 2.51}, "structure": {"cell": {"a": 4.347, "c": 14.501}, "sites": [["Cs", "4e", 0, 0, 0.3355], ["Hg", "2a", 0, 0, 0], ["O", "4e", 0, 0, 0.1354]], "relaxed_in": "r²SCAN+rVV10", "starting_structure": "a measured one from the Crystallography Open Database"}, "ground_state": {"method": "r²SCAN+rVV10", "program": "dft", "energy_above_hull_meV_per_atom": 0, "magnetic_order": "none"}, "notes_on_the_results": {"notes": ["The bands have a gap of 2.51 eV, against a gap of 2.53 eV without spin–orbit coupling.", "Within 0.3 eV of their bottom, the conduction bands have minima at a point near k = (0.43, 0, 0) (4 valleys), at the zone-boundary point k = (0.5, 0.5, 0) (2 valleys, 0.09 eV higher) and at Γ (one valley, 0.20 eV higher). Here k is in the reciprocal axes of the conventional cell. Valleys with a barrier of under 15 meV between them count as one.", "The highest power factor is sought among the dopings of 10¹⁷ to 10²¹ per cm³ that give the coefficient the carriers' own sign, and leave the Fermi level within 0.5 eV of the gap. At 300, 600 and 900 K it is still rising at one of those limits."]}, "run_times": {"this_property": ["r²SCAN single point, 2 runs (5 atoms): 4 s (64 k-points) and 6 s (288 k-points) on 4 vCPUs (AMD EPYC).", "r²SCAN single point with band energies, 2 runs (5 atoms, 64 k-points): 6 s (bands at 11 k-points) and 7 s (bands at 54 k-points) on 4 vCPUs (AMD EPYC).", "r²SCAN+SOC single point with band energies (5 atoms, 64 k-points, bands at 38 k-points): 12 s on 4 vCPUs (AMD EPYC).", "r²SCAN+SOC single point with band energies, 2 runs (5 atoms, 64 k-points): 6 s (bands at 72 k-points) and 13 s (bands at 170 k-points) on 16 vCPUs (AMD EPYC).", "BoltzTraP2, band interpolation and Boltzmann transport (5 atoms, 6 bands, 244 irreducible k-points): 6 s on 4 vCPUs (AMD EPYC).", "BoltzTraP2, band interpolation and search for valleys (5 atoms, 6 bands, 244 irreducible k-points): 3 s on 4 vCPUs (AMD EPYC).", "Together these used 8.0 vCPU-minutes."]}}